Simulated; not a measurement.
{"formula": "Co5Ir", "space_group": "Cmmm", "property": "plasma frequency and Fermi velocity", "method": {"name": "r²SCAN", "program": "The DFT code and BoltzTraP2 26.3.1", "known_error": "In our tests on 28 metals, its plasma frequencies missed the measured ones by 13% in the median and were mostly too high, most of all in the magnets Fe and FeSn, at 1.7 and 2.6 times the measured."}, "notes": ["BoltzTraP2 interpolated the bands from 1156 irreducible k-points. The sums over the Fermi surface are at 300 K, without spin–orbit coupling. The plasma frequency is Drude's, unscreened. All electrons are taken to have one mean free path λ, which isn't calculated. Correlations that make electrons heavier are left out.", "These are the figures of the magnetic order that is given, and can change much with that order.", "The remaining notes are on the crystal's structure and ground state.", "r²SCAN puts the magnetic metals Cr, Fe and Co too low in energy beside many of their compounds, so one that has been made can seem unstable, most of all where that element is among its competing phases.", "The magnetic orders were compared without spin–orbit coupling, which is strong on Ir, and can change which is lowest.", "r²SCAN can give a metal moments that are too large, or that the real one lacks, and can choose the wrong order."], "values": {"plasma_frequency_eV": 6.34, "rms_fermi_velocity_1e5_m_per_s": 4.79, "resistivity_times_mean_free_path_1e-16_ohm_m2": 6.78, "lowest_plasma_frequency_eV": 6.06, "highest_plasma_frequency_eV": 6.51, "resistivity_times_mean_free_path_along_best_axis_1e-16_ohm_m2": 6.3, "resistivity_times_mean_free_path_along_worst_axis_1e-16_ohm_m2": 7.93, "spin_polarisation_of_current_percent": 20}, "structure": {"cell": {"a": 3.612, "b": 10.766, "c": 3.589}, "sites": [["Co", "2a", 0, 0, 0], ["Co", "4i", 0, 0.3292, 0], ["Co", "4j", 0, 0.1697, 0.5], ["Ir", "2c", 0.5, 0, 0.5]], "relaxed_in": "r²SCAN", "starting_structure": "a calculated one from the Alexandria database"}, "ground_state": {"method": "r²SCAN", "program": "dft", "energy_above_hull_meV_per_atom": 19, "magnetic_order": "ferromagnetic"}, "notes_on_the_results": {"notes": ["The plasma frequency is 6.51 eV along c, 6.44 along a and 6.06 along b, with a root mean square of 6.34.", "The resistivity times λ is 6.30 × 10⁻¹⁶ Ω m² along c, 6.34 along a and 7.93 along b, with a harmonic mean of 6.78.", "The mean plasma frequency is 4.91 eV for the majority spin and 4.01 eV for the minority spin, which add in squares. In these sums the two spins have 0.17 and 0.61 states per eV and atom, with root-mean-square velocities of 7.85 and 3.44 × 10⁵ m/s. With one relaxation time, the current's spin polarisation is 20%, in favour of the majority spin."]}, "run_times": {"this_property": ["r²SCAN single point with band energies, 6 runs (6 atoms, 1,344 k-points, spin-polarised): from 14 s (bands at 170 k-points) to 25 s (bands at 320 k-points) on 16 vCPUs (AMD EPYC), summing to 1.9 min.", "BoltzTraP2, band interpolation and Boltzmann transport, 3 runs (6 atoms): from 21 s (16 bands, 469 irreducible k-points) to 43 s (17 bands, 1,156 irreducible k-points) on 4 vCPUs (AMD EPYC), summing to 89 s.", "Together these used 37 vCPU-minutes."]}}